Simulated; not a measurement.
{"formula": "TlYCu2F8", "space_group": "I422", "property": "effective masses", "method": {"name": "r²SCAN without spin–orbit coupling or phonons, as the bare bands' conductivity masses, averaged over each edge's carriers at 300 K", "program": "The DFT code and BoltzTraP2 26.3.1"}, "notes": ["A carrier's mass is the harmonic mean over directions.", "The distance to the next band is the least at one k-point, among the states within 0.1 eV of the edge.", "The moments are held in their order, which a real crystal may have lost at 300 K. Another order, even of nearly the same energy, can halve or double a heavy mass.", "Values are capped at 50 mₑ. A heavier mass is only rough, and the interpolation's noise can make it far too light.", "The remaining notes are on the crystal's structure and ground state.", "r²SCAN can choose the wrong magnetic order, or give one to a crystal that really has none."], "caution": "Some of these results are doubtful; see the notes after them.", "structure": {"cell": {"a": 5.823, "c": 10.16}, "sites": [["Tl", "2a", 0, 0, 0], ["Y", "2b", 0, 0, 0.5], ["Cu", "4d", 0, 0.5, 0.25], ["F", "16k", 0.1287, 0.3006, 0.6235]], "relaxed_in": "r²SCAN", "starting_structure": "a calculated one, made by putting other elements into a structure from the Materials Project or the Crystallography Open Database and relaxing it with the learned potential PET-OMat"}, "values": {"electron_mass_mₑ": "over 50", "electron_masses_by_direction_mₑ": {"in the ab plane": "over 50", "along c": "over 50"}, "electron_density_of_states_mass_mₑ": 48, "effective_density_of_conduction_states_at_300_K_per_cm3": 8.2e+21, "distance_to_the_next_conduction_band_of_its_spin_eV": 0.0, "hole_mass_mₑ": 10, "hole_masses_by_direction_mₑ": {"in the ab plane": 8.7, "along c": 14}, "hole_density_of_states_mass_mₑ": 21, "effective_density_of_valence_states_at_300_K_per_cm3": 2.5e+21, "distance_to_the_next_valence_band_of_its_spin_eV": 0.0}, "ground_state": {"method": "r²SCAN", "program": "dft", "energy_above_hull_meV_per_atom": 37, "magnetic_order": "antiferromagnetic"}, "notes_on_the_results": {"notes": ["Electrons: 340 mₑ in the ab plane and 1700 along c, with a harmonic mean of 470. Their density-of-states mass, with all bands and valleys, is 47.6 mₑ. Two bands of one spin meet at the edge, to within 5 meV.", "The gap of these bands, 1.92 eV, is well under HSE06's, 3.87, but HSE06 can overstate the gaps of such compounds, so either may be the nearer.", "The magnetic cell is twice as large as the crystal's primitive cell. That folds the bands, so the next band can be the same one, brought from another wavevector.", "The remaining notes are on the crystal's structure and ground state.", "Without a U, the gap in r²SCAN of a compound with moments on an open d shell can be several times too narrow."], "on_the_method": {"known_error": "We have no test on magnets or on bands as narrow as its electrons' and holes', whose masses depend strongly on the functional, and whose real carriers often hop as small polarons."}}, "run_times": {"this_property": ["r²SCAN single point with band energies, 7 runs (24 atoms, 128 k-points, spin-polarised): from 16 s (bands at 24 k-points) to 4.1 min (bands at 320 k-points) on 16 vCPUs, summing to 9.6 min.", "BoltzTraP2, band interpolation and Boltzmann transport (24 atoms, 8 bands, 326 irreducible k-points): 8 s on 4 vCPUs (AMD EPYC).", "Together these used 2.6 vCPU-hours."]}}